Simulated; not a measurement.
{"material": "amorphous Zr₄₇La₂₈Y₂₅ oxide", "nominal_atomic_percent": {"La": 10.24, "O": 63.44, "Y": 9.14, "Zr": 17.18}, "how_its_cells_were_made": "The learned potential PET-MAD-S 1.6 cooled 6 melts of about 103 atoms (starting temperature 3800 to 4500 K) at 84 to 98 K/ps, with its pressure corrected to DFT's, to 45% of their starting temperature, and then to 300 K in a few ps. VASP, in r²SCAN+rVV10 without spin, then relaxed each glass's atoms and volume at 0 K. Springs kept the hot anions from pairing. So fast a quench leaves more disorder than a real glass has, and the composition may really crystallise or unmix.", "cell": "Number 4 of 6. One cell's values scatter about the glass's.", "atoms_in_the_cell": {"La": 10, "O": 64, "Y": 10, "Zr": 17}, "structure": {"method": "A learned potential's quench, last relaxed in r²SCAN+rVV10 by our DFT code.", "cubic_cell_side_angstrom": 11.216, "positions_angstrom": {"La": [[6.03, 7.83, 8.87], [10.9, 7.68, 5.82], [7.09, 2.7, 9.47], [2.71, 2.88, 1.0], [5.76, 7.54, 4.72], [8.54, 5.75, 3.27], [3.22, 9.24, 0.75], [8.46, 10.43, 4.03], [5.41, 11.09, 6.43], [2.4, 9.76, 4.22]], "O": [[1.48, 5.31, 0.86], [6.93, 6.73, 10.95], [10.73, 11.03, 7.9], [9.49, 6.02, 5.26], [9.3, 3.17, 5.77], [5.79, 0.81, 8.67], [4.25, 9.18, 5.58], [10.15, 10.19, 2.57], [2.23, 7.2, 5.48], [3.52, 7.13, 1.96], [1.43, 9.88, 2.12], [7.78, 9.27, 9.38], [1.98, 4.66, 8.88], [0.41, 7.46, 3.43], [5.11, 4.13, 8.48], [1.59, 9.62, 6.71], [3.33, 3.84, 6.51], [4.81, 4.4, 0.94], [0.3, 3.24, 10.74], [6.88, 9.27, 6.78], [10.73, 10.25, 10.76], [6.97, 5.65, 5.53], [10.89, 5.3, 7.27], [1.2, 8.09, 10.97], [5.24, 3.14, 4.88], [1.22, 1.75, 3.12], [9.71, 6.44, 1.26], [3.13, 4.08, 2.94], [0.59, 2.28, 8.17], [2.77, 0.52, 5.34], [6.33, 0.44, 4.16], [3.7, 2.23, 10.19], [10.12, 3.96, 2.5], [7.76, 8.13, 3.41], [3.38, 1.33, 7.67], [7.25, 3.61, 2.98], [6.22, 6.25, 2.42], [1.28, 4.32, 4.8], [4.22, 9.53, 8.44], [9.53, 9.4, 5.8], [7.0, 3.49, 6.9], [9.98, 8.33, 8.24], [10.87, 5.81, 10.05], [9.96, 1.24, 0.8], [7.93, 6.18, 8.29], [8.82, 0.91, 9.13], [0.08, 1.3, 5.83], [9.06, 1.58, 3.44], [9.23, 3.42, 8.37], [4.51, 5.61, 4.48], [1.94, 11.04, 9.16], [5.42, 8.5, 0.59], [8.88, 8.66, 0.45], [4.21, 10.16, 2.78], [4.55, 11.14, 0.2], [8.19, 0.59, 6.4], [1.76, 7.33, 8.31], [3.82, 6.78, 10.26], [4.65, 6.74, 7.06], [4.57, 2.06, 2.49], [7.19, 10.3, 1.74], [1.57, 0.88, 0.51], [7.13, 1.51, 0.57], [8.81, 3.86, 0.11]], "Y": [[7.37, 2.33, 4.89], [10.92, 8.42, 1.55], [2.2, 6.05, 3.35], [9.0, 7.12, 10.0], [0.13, 1.04, 10.09], [1.79, 5.37, 6.64], [2.99, 2.62, 4.57], [10.87, 2.89, 4.3], [0.56, 9.25, 9.06], [8.54, 10.8, 11.05]], "Zr": [[3.4, 3.21, 8.5], [10.65, 4.74, 0.73], [5.01, 6.36, 0.66], [8.62, 4.97, 6.81], [5.48, 0.31, 2.1], [7.22, 8.26, 1.43], [1.51, 0.46, 7.05], [3.21, 8.25, 7.12], [5.35, 4.65, 6.39], [4.04, 0.29, 9.51], [1.86, 6.34, 10.27], [9.73, 1.62, 7.25], [5.22, 4.25, 2.97], [11.07, 4.08, 8.9], [8.51, 2.51, 1.61], [8.7, 9.89, 7.62], [0.28, 0.4, 1.94]]}}, "density": {"method": "The volume that VASP's r²SCAN+rVV10 gave after the learned potential's quench.", "known_error": "It was 4% from the measured density (root mean square) in 45 oxide glasses and dense films.", "g_per_cm3": 5.71}, "thermal_conductivity": {"method": "Calculated by the harmonic theory of Allen and Feldman, in r²SCAN+rVV10 without spin, by our plane-wave PAW DFT code. That relaxed the cell's atoms again at its volume, to 0.003 eV/Å, and found its force constants by perturbation theory, at 500 eV and Γ. They were interpolated to 4×4×4 wavevectors, with the long-ranged forces of the Born charges. A mode's diffusivity sums its couplings to the others by the heat flux, and we gave that sum's delta function a Gaussian's standard deviation of 1 meV, which is four spacings of the lower half of the modes. The modes have Bose–Einstein statistics, and the structure is frozen at every temperature. Anharmonicity, the long free paths of sound waves, any electrons' heat and a film's interfaces are left out.", "known_error": "It usually reads low, and it failed its check on films. For about 55 bulk oxide glasses at room temperature, it gave a median 0.8 of the measured value, and 0.65 to 1.1 for eight in ten. About a quarter of those were measured as diffusivities, which we multiplied by our own heat capacities. For 19 oxide and nitride films the median was 0.8 too, but that range was 0.5 to 1.6, and it predicted the changes between one laboratory's films no better than assuming none. In–Zn and In–Ga–Zn oxides read 0.45 to 0.75, and no oxide of Hf or Zr could be checked. Other temperatures are nearly unchecked, and the cold values can be much lower still, as Si₃N₄'s was at 100 K.", "at_300_k_w_per_m_k": 0.841, "along_x_y_and_z_at_300_k_w_per_m_k": [0.824, 0.866, 0.832], "by_temperature_w_per_m_k": {"100 K": 0.432, "150 K": 0.598, "200 K": 0.711, "250 K": 0.788, "300 K": 0.841, "400 K": 0.903, "500 K": 0.936, "600 K": 0.956}}, "dielectric_response": {"method": "Perturbation theory in r²SCAN+rVV10 by our DFT code, on a shifted 2×2×2 mesh, with the ions' part from the harmonic modes at Γ. One soft mode can dominate that part in a cell.", "known_error": "These weren't themselves checked against measurements. In 356 oxide cells both constants were a median 2% above those of a method in VASP, whose static constant erred by about 25% against measured oxides. That one was 1.6 to 1.8 times too high for five of nine films with much La or Zr, and only 0.4 to 0.6 of the four highest measured constants, those of Nb₂O₅, SrTa₂O₆, LaLuO₃ and a bismuth borate.", "electronic_dielectric_constant": 4.39, "static_dielectric_constant": 27.2, "mean_born_charges_e": {"La": 4.21, "O": -2.57, "Y": 3.85, "Zr": 4.93}}, "run_times": ["r²SCAN+rVV10 relaxation, perturbation theory with a field and Allen–Feldman sums in our DFT code (101 atoms): 612 s on 16 vCPUs (AMD EPYC)."]}